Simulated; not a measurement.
{"formula": "RbTaO3", "space_group": "C2/m", "property": "point defect", "of": {"defect": "W on Ta's site", "site": ["Ta", "4i", 0.2604, 0, 0.6959]}, "method": {"name": "HSE06 supercell at one k-point, with the atoms held where r²SCAN left them after a search in PBEsol, and corrected for its size", "program": "VASP 6.6.1, with our DFT code for the band gap and the permittivities, and pydefect 0.10.1 for the correction"}, "notes": ["Charges from +1 to −1 were calculated, in a supercell of 60 atoms whose images lie 9.6 Å apart. There, at one mean-value k-point, away from Γ, VASP relaxed eleven defect structures with PBEsol, and then, with r²SCAN, the best at each charge that the defect held. A relaxation stops, often at its first step in the second functional, once it is predicted to gain under 4 meV more in the first or 8 meV in the second, and that gain is counted. One that runs out of steps may have up to 50 meV left. The size correction (after Kumagai and Oba) uses a static permittivity of 8 to 22 by axis. Of two sites it is on the one that is lowest at a charge of +1, by 0.12 eV in PBEsol. Its other charges were started only there, and on another site its levels may differ.", "Where W has a partly filled d or f shell, its levels are less sure, since its structures and spins come from semilocal functionals, and a hybrid too can misplace such a shell.", "Each charge's spin was chosen at a k-point that splits degenerate levels, and in PBEsol unless another came close there, so a higher one may be the true one. Only the nearest neighbours are listed, so longer bonds may be left out.", "Spin–orbit coupling is left out, though it is strong in the 5d shell of W, so any level or spin that involves that shell is less sure.", "The remaining notes are on the crystal's structure and ground state.", "In a wide-gap oxide of Ti, V, Nb, Ta, Mo or W, the gap in r²SCAN is typically 0 to 15% below the measured edge of absorption, by our tests."], "caution": "Some of these results are doubtful; see the notes after them.", "structure": {"cell": {"a": 9.614, "b": 8.52, "c": 8.169, "beta": 95.06}, "sites": [["Rb", "4g", 0, 0.234, 0], ["Rb", "4i", 0.3382, 0, 0.2608], ["Ta", "4h", 0, 0.1894, 0.5], ["Ta", "4i", 0.2604, 0, 0.6959], ["O", "4i", 0.1227, 0, 0.448], ["O", "4i", 0.3315, 0, 0.909], ["O", "8j", 0.1135, 0.34, 0.3977], ["O", "8j", 0.1197, 0.1672, 0.7111]], "relaxed_in": "r²SCAN", "starting_structure": "a measured one from the Crystallography Open Database"}, "values": {"host_band_gap_eV": 5.13, "stable_charges": [1, 0, -1], "transition_levels": [{"charges": "+1/0", "above_valence_band_eV": 3.69, "below_conduction_band_eV": 1.44}, {"charges": "0/-1", "above_valence_band_eV": 4.85, "below_conduction_band_eV": 0.28}]}, "ground_state": {"method": "r²SCAN", "program": "our DFT code", "energy_above_hull_meV_per_atom": 0, "magnetic_order": "none"}, "notes_on_the_results": {"notes": ["VASP then ran HSE06 on three of the defect's structures and on the perfect cell, with the atoms held. Those are the states that were stable in r²SCAN or might become so, with any other spin that lay lowest in PBEsol but that neither of the two could hold, and the hybrid hasn't tested any other charge. The valence-band top is the perfect cell's highest level, moved by r²SCAN's step from its k-point to the true top, and the gap of 5.1 eV is HSE06's by our DFT code. These values leave out spin–orbit coupling, which narrows the ground state's gap by 0.03 eV.", "As the Fermi level rises through the gap, the defect's charge goes from +1 to 0, then −1. (+1/0) lies 3.69 eV above the valence-band top and 1.44 eV below the conduction-band bottom. (0/−1) lies 4.85 eV above the valence-band top and 0.28 eV below the conduction-band bottom.", "Counting from the valence-band top, the study from r²SCAN's energies, in the same gap, has (+1/0) at 3.83 eV; (0/−1) at 4.71 eV.", "At a charge of +1, it has 5 O at 1.77 to 1.95 Å, where Ta had 5 O at 1.81 to 2.02 Å. At a charge of 0, with one unpaired electron and 78% of the atoms' spin on one W, it has 5 O at 1.76 to 1.99 Å, where Ta had 5 O at 1.81 to 2.02 Å. At a charge of −1, it has 5 O at 1.77 to 2.02 Å, where Ta had 5 O at 1.81 to 2.02 Å.", "In the study in r²SCAN, the last electron at a charge of −1 is bound hardly more deeply, if at all, than one that traps itself in the perfect crystal, which gains 0.36 eV with its self-interaction avoided. So it may belong or pass to the host, and that charge may not be stable. In such a compound of Ta, HSE06's gap may be too wide as well as too narrow, and the levels' depths err with it."], "on_the_method": {"known_error": "Twenty donors' levels were 0.13 eV from measured ones on average, but the eight deeper than 0.1 eV were 0.3 off and the worst 1.2."}}, "run_times": {"this_property": ["Our DFT code, r²SCAN single point (20 atoms, 32 k-points): 14 s on 4 vCPUs (Intel Xeon 6975P-C).", "Our DFT code, HSE06 single point with band energies (20 atoms, 18 k-points, bands at 4 k-points): 80 s on 16 vCPUs (AMD EPYC).", "Our DFT code, r²SCAN single point with band energies (20 atoms, 75 k-points, bands at 4 k-points): 17 s on 4 vCPUs (Intel Xeon Platinum 8488C).", "Our DFT code, r²SCAN DFPT Γ-point phonons, permittivity and Born charges with their ground state (20 atoms, 32 k-points, further k-points of its own for the field's response): 31 s on 16 vCPUs (AMD EPYC).", "pydefect, finite-size charge corrections, 13 runs: 2 to 4 s each on 4 vCPUs (AMD EPYC), summing to 38 s.", "Its runs, timed or not, include those on the perfect crystal, and the semilocal search for the defect's structures."]}}